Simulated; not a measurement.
{"formula": "AlV4S8", "space_group": "F-43m", "property": "magnetic moments under pressure", "method": {"name": "r²SCAN, from cells of slightly less and more volume with the shape and atoms relaxed, at 0 K", "program": "dft", "known_error": "In our tests of r²SCAN on three strongly magnetic metals, the net moment's fall with pressure was within 12% of the measured one in two of them, but three times too small in YFe₂, and in 29 crystals whose d ln m/d ln V was 1 or more, another meta-GGA found no magnetic order in half, and typically differed by a factor of two in the rest."}, "notes": ["The remaining notes are on the crystal's structure and ground state.", "Without a U, r²SCAN can turn an insulating sulfide or selenide with moments into a metal, as r²SCAN did GaV₄S₈ in our tests, though most such metals had no gap in HSE06 either.", "r²SCAN can give a metal moments that are too large, or that the real one lacks, and can choose the wrong order."], "caution": "The crystal's structure or ground state is in some doubt; see the notes after the results.", "structure": {"cell": {"a": 9.701}, "sites": [["Al", "4a", 0, 0, 0], ["V", "16e", 0.3939, 0.3939, 0.3939], ["S", "16e", 0.1346, 0.1346, 0.1346], ["S", "16e", 0.6284, 0.6284, 0.6284]], "relaxed_in": "r²SCAN", "starting_structure": "a calculated one from the Materials Project"}, "values": {"log_moment_slope_with_log_volume": 0.28, "hydrostatic_bulk_modulus_GPa": 82.0}, "ground_state": {"method": "r²SCAN", "program": "dft", "energy_above_hull_meV_per_atom": 0, "magnetic_order": "ferromagnetic"}, "notes_on_the_results": {"notes": ["With 2% less and more volume (steps of 0.02 in ln V), and the shape and atoms relaxed, in the same magnetic order, the pressure changes by +1.73 and −1.55 GPa, which is a bulk modulus of 82.0 GPa.", "The integral of the spin density's size, which is 0.51 μB per atom, changes by −0.64% when squeezed and by +0.50% when stretched, so d ln m/d ln V is 0.28. The net moment doesn't change.", "The remaining notes are on the crystal's structure and ground state.", "The V ions lie on a symmetry axis and, by a rough count from the net moment, may have their d level partly filled, and no run started from a Jahn–Teller distortion that alternates from ion to ion. So r²SCAN could have missed a gap that needs such a distortion, or an order of the orbitals or charges."]}, "run_times": {"this_property": ["r²SCAN relaxation in a fixed cell, 3 runs (13 atoms, 7×7×7 k-mesh, spin-polarised): from 15 s (4 steps) to 20 s (5 steps) on 16 vCPUs (AMD EPYC), summing to 50 s."]}}